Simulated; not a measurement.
{"formula": "ZnGeN2", "space_group": "I-42d", "property": "electric field gradients and quadrupole couplings", "method": {"name": "r²SCAN", "program": "dft", "known_error": "In our tests on 74 crystals, 83 quadrupole couplings of various elements lay typically 10% from the measured ones, and within 25% four times in five, though small ones can be far off."}, "notes": ["The gradients are for atoms at rest. Vzz is the tensor's principal value of largest size. A coupling is the size of eQVzz/h, for the isotope's tabulated quadrupole moment Q (Stone, IAEA, INDC(NDS)-0833, 2021).", "The remaining notes are on the crystal's structure and ground state.", "The gap in r²SCAN is typically 20 to 30% too narrow, by our tests."], "caution": "Some of these results are doubtful; see the notes after them.", "values": {"sites": {"Zn": {"Vzz_1e21_V_per_m2": 2.72, "asymmetry": 0.0, "isotope": "67Zn", "quadrupole_coupling_size_MHz": 8.04, "highest_NQR_line_MHz": 2.41}, "Ge": {"Vzz_1e21_V_per_m2": -1.44, "asymmetry": 0.0, "isotope": "73Ge", "quadrupole_coupling_size_MHz": 6.82, "highest_NQR_line_MHz": 1.14}, "N": {"Vzz_1e21_V_per_m2": 3.32, "asymmetry": 1.0, "isotope": "14N", "quadrupole_coupling_size_MHz": 1.64, "highest_NQR_line_MHz": 1.64}}}, "structure": {"cell": {"a": 4.552, "c": 8.742}, "sites": [["Zn", "4a", 0, 0, 0], ["Ge", "4b", 0, 0, 0.5], ["N", "8d", 0.2823, 0.25, 0.125]], "relaxed_in": "r²SCAN", "starting_structure": "a calculated one from the Alexandria database"}, "ground_state": {"method": "r²SCAN", "program": "dft", "energy_above_hull_meV_per_atom": 6, "magnetic_order": "none"}, "notes_on_the_results": {"notes": ["By Löwdin's projections, N's p orbital along the axis of Vzz holds 1.37 electrons, and the two across it 1.61 each on average. These counts move charge from anions to cations, so they compare only between sites with like neighbours, and to about 0.03 electron. In our tests such counts followed large changes of a gradient, but not always those of about 10%.", "Where the asymmetry is near 1, Vzz's sign and axis say little.", "The remaining notes are on the crystal's structure and ground state.", "The crystal lies 6 meV per atom above another structure of this formula, a measured one (COD 1528213) in space group Pna2_1."]}, "run_times": {"this_property": ["r²SCAN single point with electric field gradients (8 atoms, 432 k-points): 9 s on 4 vCPUs (AMD EPYC).", "r²SCAN single point (8 atoms, 432 k-points): 9 s on 4 vCPUs (Intel Xeon).", "Together these used 72 vCPU-seconds."]}}